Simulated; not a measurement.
{"formula": "Fe5Ir", "space_group": "P4/mmm", "property": "Mössbauer parameters", "of": {"nucleus": "193Ir"}, "method": {"name": "r²SCAN", "program": "dft", "known_error": "These runs use the DFT code's usual PAW data, as the ground state did."}, "notes": ["The hyperfine field rests on the calculated magnetic order, leaves out its orbital and dipolar parts, which can be as large, and isn't given as a value. It has hardly been tested at this nucleus, and may be several times off.", "Spin–orbit coupling is left out, which can move the gradients at and beside Ir. In our tests it moved some heavy elements' by next to nothing, and Bi's in Bi₂Se₃ by over half.", "The gradients are those of the magnetic state, whose order, uneven filling of the orbitals or slight distortion can give a site a gradient or an asymmetry that the structure's symmetry forbids.", "The remaining notes are on the crystal's structure and ground state.", "r²SCAN puts the magnetic metals Cr, Fe and Co too low in energy beside many of their compounds, so one that has been made can seem unstable, most of all where that element is among its competing phases.", "The magnetic orders were compared without spin–orbit coupling, which is strong on Ir, and can change which is lowest.", "r²SCAN can give a metal moments that are too large, or that the real one lacks, and can choose the wrong order."], "caution": "The crystal's structure or ground state is in some doubt; see the notes after the results.", "structure": {"cell": {"a": 2.912, "c": 8.742}, "sites": [["Fe", "1a", 0, 0, 0], ["Fe", "2g", 0, 0, 0.3225], ["Fe", "2h", 0.5, 0.5, 0.1606], ["Ir", "1d", 0.5, 0.5, 0.5]], "relaxed_in": "r²SCAN", "starting_structure": "a calculated one from the Alexandria database"}, "values": {"sites": {"Ir": {"isomer_shift_mm_per_s": 0.23, "quadrupole_splitting_mm_per_s": -0.1, "Vzz_1e21_V_per_m2": -0.68, "asymmetry": 0, "Vzz_axis": "along c", "contact_hyperfine_field_T": null}}}, "ground_state": {"method": "r²SCAN", "program": "dft", "energy_above_hull_meV_per_atom": 22, "magnetic_order": "ferromagnetic"}, "notes_on_the_results": {"notes": ["The parameters are for atoms at rest. Velocities are for the γ ray of 73 keV. The splitting has the sign of eQVzz, for the ground level's tabulated quadrupole moment Q of +751 mb (Stone, IAEA, INDC(NDS)-0833, 2021).", "At Ir, a coarser mesh of k-points changes the quadrupole splitting by 0.01 mm/s.", "At Ir the calculation gives a contact hyperfine field of −174.6 T, counted as positive along the crystal's net spin moment.", "By Löwdin's projections in the DFT code, Ir's d orbitals hold 8.13 electrons, and dxy + dx²−y² − (dxz + dyz)/2 − dz² is −0.03, with z along the axis of Vzz. These counts move charge from anions to cations, so they compare only between sites with like neighbours, and to about 0.03 electron. A positive imbalance makes Vzz more positive, but uneven p orbitals, which aren't counted, often outweigh it.", "The isomer shift is against Ir metal, from the density at the nucleus by a straight line that is fitted to the measured shifts of 7 sites. So few sites make the known error itself unsure, and five of them are complex ions, which we calculated in salts of our own choice.", "The remaining notes are on the crystal's structure and ground state.", "Another structure of this formula, one from Alexandria in space group Cmmm, lies 20 meV per atom below the crystal."]}, "run_times": {"this_property": ["r²SCAN single point with electric field gradients (6 atoms, 5,292 k-points, spin-polarised): 2.9 min on 4 vCPUs (Intel Xeon).", "r²SCAN single point with electric field gradients on a coarser k-mesh as a check (6 atoms, 2,420 k-points, spin-polarised): 93 s on 4 vCPUs (Intel Xeon).", "r²SCAN single point (6 atoms, 1,152 k-points, spin-polarised): 76 s on 4 vCPUs (AMD EPYC).", "Together these used 23 vCPU-minutes."]}}